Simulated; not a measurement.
{"formula": "Na2CdTiO4", "space_group": "I-4", "property": "band gap", "method": {"name": "HSE06, without phonons or spin–orbit coupling, but for the values that name the coupling", "program": "dft"}, "notes": ["Coordinates of k are in the reciprocal axes of the conventional cell."], "structure": {"cell": {"a": 5.097, "c": 9.227}, "sites": [["Na", "2a", 0, 0, 0], ["Na", "2c", 0, 0.5, 0.25], ["Cd", "2b", 0, 0, 0.5], ["Ti", "2d", 0, 0.5, 0.75], ["O", "8g", 0.2005, 0.2823, 0.6386]], "relaxed_in": "r²SCAN", "starting_structure": "a calculated one from the Alexandria database"}, "values": {"band_gap_eV": 4.35, "gap_type": "indirect", "valence_top_at": "zone-boundary point k = (0.5, 0.5, 0)", "conduction_bottom_at": "Γ", "least_direct_gap_eV": 4.89, "least_direct_gap_at": "Γ", "band_gap_with_spin_orbit_eV": 4.35}, "ground_state": {"method": "r²SCAN", "program": "dft", "energy_above_hull_meV_per_atom": 54, "band_gap_eV": 3.29, "magnetic_order": "none"}, "notes_on_the_results": {"notes": ["Spin–orbit coupling doesn't change the gap in r²SCAN on this structure, and so is taken not to change HSE06's."], "on_the_method": {"known_error": "In our tests on 35 oxides of early transition metals to which it gave over 4 eV, HSE06's gap was always wider than the measured one, mostly an edge of absorption, by 1.0 eV on average."}}, "run_times": {"this_property": ["HSE06 single point (8 atoms, 4×4×4 k-mesh): 5 s on 16 vCPUs (AMD EPYC).", "r²SCAN+SOC single point with band energies (8 atoms, 75 k-points, with a search for the band edges over many further k-points): 7 s on 16 vCPUs (AMD EPYC).", "Together these used 3.2 vCPU-minutes.", "Of these, the runs added for a study of the band edges with spin–orbit coupling (methods run: r²SCAN+SOC) used 1.9 vCPU-minutes.", "A calculation may also rest on runs that weren't added for it."]}}